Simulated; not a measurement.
{"formula": "AgSn2Sb2", "space_group": "C2/m", "property": "Bader charges", "method": {"name": "r²SCAN+rVV10, with Bader's analysis of the density", "program": "our DFT code", "known_error": "In our tests on over 100 crystals, our DFT code's and VASP's mean charges of an element differed by 0.01 e in the median, and by about 0.3 e at most, in perchlorates, where our DFT code's match a calculation with all the electrons."}, "notes": ["A Bader charge is not an oxidation state: in a salt it's usually smaller, and in an alloy it also counts how the atoms share the space.", "Our own script averages the atoms' charges, and gives any maximum of the density on a bond between two like atoms of a non-metal or metalloid to those atoms.", "Electrons between the atoms, as in an electride, count as an atom's unless the density has a maximum there.", "The values leave out spin–orbit coupling."], "structure": {"cell": {"a": 7.543, "b": 4.356, "c": 8.825, "beta": 107.04}, "sites": [["Ag", "2a", 0, 0, 0], ["Sn", "4i", 0.1263, 0, 0.3707], ["Sb", "4i", 0.3969, 0, 0.1894]], "relaxed_in": "r²SCAN+rVV10", "starting_structure": "a calculated one from the Alexandria database"}, "values": {"mean_charges_e": {"Ag": 0.02, "Sn": 0.26, "Sb": -0.27}, "mean_basin_volumes_Å3": {"Ag": 20.5, "Sn": 27.6, "Sb": 31.4}}, "ground_state": {"method": "r²SCAN+rVV10", "program": "our DFT code", "energy_above_hull_meV_per_atom": 85, "magnetic_order": "none"}, "notes_on_the_results": {"notes": ["The remaining notes are on the crystal's structure and ground state.", "The crystal's structure is within 0.1 Å of space group R-3m."]}, "run_times": {"this_property": ["Our DFT code, r²SCAN+rVV10 single point with Bader charges (5 atoms, 720 k-points): 12 s on 16 vCPUs (AMD EPYC)."]}}